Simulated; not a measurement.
{"material": "amorphous Ga₀.₈Al₀.₂O₁.₅ on GaAs", "family": "amorphous insulators on silicon, germanium and other cubic channels", "design": {"channel": "GaAs", "host": "Ga", "guest": "Al", "share": 0.2, "nitrogen": 0}, "what": "band alignment of amorphous Ga₀.₈Al₀.₂O₁.₅ and GaAs(001), as the mean of 10 stacks", "method": "A stack is periodic, with two abrupt interfaces on GaAs(001), and has no native oxide, interlayer, hydrogen or fixed charge. Both of the channel's faces end in Ga. The insulator has just enough extra anions to take the electrons of the faces' cut bonds. The insulator was melted and quenched between the faces by the learned potential PET-MAD, with every mass set to 25 u, under restraints that keep the channel whole, its back bonds free of anions, the anions apart and the film unpolarised. Then r²SCAN relaxed it for up to about eight steps at one k-point, with the channel's inner planes held, and lined up the two sides by the potentials at their atoms. The insulator's edges are medians over 6 cells of the glass alone, which PET-MAD quenched and r²SCAN relaxed. They are from PBE0 with 1/ε∞ of exact exchange, in one snapshot of PET-MAD's zero-point and 300 K vibrations. The channel's edges are HSE06's at r²SCAN's lattice, with the valence edge raised as spin–orbit coupling raises r²SCAN's. The code is our DFT code, but for the channel's lattice and spin–orbit shift and the glass's ε∞, which are VASP's. The optical permittivity is from r²SCAN in VASP.", "check_against_measurements": {"summary": "This method failed its check, against internal photoemission from one group on 12 channels and photoemission from seven groups on silicon. Between channels, a change in the insulator's conduction edge over the channel's valence edge was 0.68 eV off (root mean square), where 0.5 was allowed and predicting no change gives 0.70. A change of insulator was 0.69 eV off for electrons, against 0.64, and 0.87 for holes, against 0.92. Without silica, both were about twice as far off as predicting no change. Against internal photoemission, the conduction edges of insulators other than silica lay 0.5 eV too low on silicon, on average, and 0.5 eV too high on germanium. Barriers for holes were 0.7 eV too high on average, and Al₂O₃'s and HfO₂'s on silicon 0.9 to 2.3 eV too high. Nine of the alloy channels weren't compared, SiGe among them. The channel's gap, which the barrier for electrons subtracts, is unchecked, as are the density, the permittivity and the bonds.", "properties": {}}, "caveats": ["The potential feels no long-range field, and it sets where the ions near the interface end up, and so the interface's dipole. Melting eight pairs again in r²SCAN moved their mean barriers by up to 0.7 eV, and the standard errors leave that out.", "A stack has a gap if r²SCAN gives it over 0.3 eV at its one k-point. The others are averaged in, and the mean is unsound if they are the majority.", "By our own rule, a cell is partly crystallised if its cations' strongest Bragg peak is over half a perfect crystal's. Glassy ones have 0.15 to 0.4 of it, and some lie between.", "The hybrid's gaps of these glasses can miss those of real films by about 2 eV either way. Silica's is 9.9 eV against a measured 8.9 (Afanas'ev and Stesmans, 2000)."], "percent_of_stacks_with_a_gap": 100.0, "channel_gap_ev": 1.231, "values": {"electron_barrier_ev": 0.15, "hole_barrier_ev": 3.63, "insulator_gap_ev": 5.012, "density_g_cm3": 4.537, "optical_permittivity": 3.22}, "standard_errors_of_sampling": {"electron_barrier_ev": 0.107, "hole_barrier_ev": 0.101, "insulator_gap_ev": 0.098, "density_g_cm3": 0.034, "optical_permittivity": 0.023}, "standard_deviation_between_stacks_ev": 0.265, "with_the_glass_edges_from": {"r2scan": {"electron_barrier_ev": -0.613, "hole_barrier_ev": 2.144}, "hse06": {"electron_barrier_ev": -0.273, "hole_barrier_ev": 2.964}, "dielectric_dependent_pbe0_at_rest": {"electron_barrier_ev": 0.265, "hole_barrier_ev": 3.765}}, "partly_crystallised_but_counted_with_the_rest": {"stacks": "0 of 10", "cells_of_the_glass": "0 of 6"}, "definitions": "The barrier for holes is the channel's valence edge less the insulator's, and that for electrons is the insulator's conduction edge less the channel's. By our own rule, the glass's valence edge passes over one filled level for every 20 anions, which in oxides usually puts it 0.2 to 0.7 eV under the highest, and with nitrogen can put it further. Its conduction edge passes over up to as many empty levels that are spread over fewer than ten atoms.", "run_times": ["r²SCAN and HSE06 on the channel's crystal in our DFT code (8 atoms): 46 s on 16 vCPUs (Intel Xeon).", "melt, quench and vibrations of the glass with PET-MAD, 6 runs (125 atoms): 2,249 to 2,821 s each on 4 vCPUs (AMD EPYC).", "r²SCAN relaxation of the glass in our DFT code, 6 runs (125 atoms): 115 to 425 s each on 16 vCPUs (AMD EPYC, Intel Xeon).", "levels of the glass in our DFT code, once with HSE06 and twice with dielectric-dependent PBE0, 6 runs (125 atoms): 427 to 849 s each on 16 vCPUs (AMD EPYC, Intel Xeon).", "melt and quench of the insulator on the channel with PET-MAD, 10 runs (250 atoms): 1,284 to 1,690 s each on 16 vCPUs (AMD EPYC).", "r²SCAN relaxation of the stack in our DFT code, 10 runs (250 atoms): 217 to 850 s each on 16 vCPUs (AMD EPYC, Intel Xeon)."]}